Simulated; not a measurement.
{"series": "On amorphous Al₂O₃ with 7.2 F per nm², one Al atom takes 1 of an anionic ligand in exchange for the surface's halide", "what_changes": "the ligand", "about": "These values are gathered from the members' own records, and the series may have further members that aren't given here. A pair of members is compared in the methods that have both. The methods disagree on it if two put it in opposite orders, each by more than any stated margin, and it's otherwise too close to tell if one is within that margin. Signs are counted likewise. A percentage is null where the mean size is within the margin. Agreement between methods doesn't show that they're right.", "quantities": [{"quantity": "the energy to take up the last ligand from its acid, in eV", "methods_and_checks": ["A model of a step in thermal atomic layer etching. Materials and reagents are varied systematically, so this pair needn't be a known or workable etch. Each value is the energy of its equation's right side less the left, so a large positive one is a very unfavourable step. What isn't in square brackets is a gas. Each gas is the one written molecule, though some would condense or form dimers, as those of Al and Ga do strongly. Plane-wave PAW DFT, with no zero-point terms. Learned potentials proposed the structures, r²SCAN+rVV10 converged them, and any other method is a single point on those. RPBE has no dispersion term, so can put a state that dispersion binds, as it does a large adsorbed molecule, far too high. This sort missed our check against the temperatures at which chlorosilanes and TiCl₄ begin to etch fluoride powders, which tests only an order. Over 17 cases, the energy of an atom's whole removal from one flat face in r²SCAN+rVV10 put 28 of 38 like pairs (74%) in the measured order, where the mark was 75% and chance gives 50%. Those cases rest on seven slabs, and no other ligand or sort of surface was tested. With two or more ligands on the atom, one search alone can miss a far lower form. "], "members": [{"member": "Br", "note": "[surface] + HBr → [Al with 1 Br] + HF. The whole face can rebuild to a lower form. Its own record lists a doubt.", "r²SCAN+rVV10": 0.25, "HSE06-D3(BJ)": 0.09, "rev-vdW-DF2": 0.27, "RPBE": 0.33, "ωB97M-V": 0.21}, {"member": "CH₃", "note": "[surface] + CH₄ → [Al with 1 CH₃] + HF. With 1 CH₃, the Al atom has moved 2.9 Å from its site. The whole face can rebuild to a lower form. Its own record lists a doubt.", "r²SCAN+rVV10": 1.82, "HSE06-D3(BJ)": 1.71, "rev-vdW-DF2": 1.55, "RPBE": 1.37, "ωB97M-V": 1.63}, {"member": "Cl", "note": "[surface] + HCl → [Al with 1 Cl] + HF. The whole face can rebuild to a lower form. Its own record lists a doubt.", "r²SCAN+rVV10": 0.24, "HSE06-D3(BJ)": 0.12, "rev-vdW-DF2": 0.24, "RPBE": 0.29, "ωB97M-V": 0.21}, {"member": "C₂H₅", "note": "[surface] + C₂H₆ → [Al with 1 C₂H₅] + HF. With 1 C₂H₅, the Al atom has moved 2.9 Å from its site. The whole face can rebuild to a lower form. Its own record lists a doubt.", "r²SCAN+rVV10": 1.86, "HSE06-D3(BJ)": 1.71, "rev-vdW-DF2": 1.57, "RPBE": 1.54, "ωB97M-V": 1.65}, {"member": "H", "note": "[surface] + H₂ → [Al with 1 H] + HF. The whole face can rebuild to a lower form. Its own record lists a doubt.", "r²SCAN+rVV10": 1.81, "HSE06-D3(BJ)": 1.63, "rev-vdW-DF2": 1.68, "RPBE": 1.57, "ωB97M-V": 1.7}, {"member": "HCOO", "note": "[surface] + HCOOH → [Al with 1 HCOO] + HF. With 1 HCOO, the Al atom has moved 2.7 Å from its site. The whole face can rebuild to a lower form. Its own record lists a doubt.", "r²SCAN+rVV10": -0.59, "HSE06-D3(BJ)": -0.55, "rev-vdW-DF2": -0.6, "RPBE": -0.41, "ωB97M-V": -0.71}, {"member": "I", "note": "[surface] + HI → [Al with 1 I] + HF. The whole face can rebuild to a lower form. Its own record lists a doubt.", "r²SCAN+rVV10": 0.37, "HSE06-D3(BJ)": 0.14, "rev-vdW-DF2": 0.38, "RPBE": 0.46, "ωB97M-V": 0.32}, {"member": "Me₂amd", "note": "[surface] + H(Me₂amd) → [Al with 1 Me₂amd] + HF. With 1 Me₂amd, the Al atom has moved 2.7 Å from its site. Me₂amd is N,N'-dimethylacetamidinate. The whole face can rebuild to a lower form. Its own record lists a doubt.", "r²SCAN+rVV10": -0.51, "HSE06-D3(BJ)": -0.53, "rev-vdW-DF2": -0.57, "RPBE": -0.01, "ωB97M-V": -0.67}, {"member": "NMe₂", "note": "[surface] + HNMe₂ → [Al with 1 NMe₂] + HF. With 1 NMe₂, the Al atom has moved 3.0 Å from its site. NMe₂ is dimethylamide. The whole face can rebuild to a lower form. Its own record lists a doubt.", "r²SCAN+rVV10": 0.58, "HSE06-D3(BJ)": 0.5, "rev-vdW-DF2": 0.35, "RPBE": 0.59, "ωB97M-V": 0.38}, {"member": "OCH₃", "note": "[surface] + CH₃OH → [Al with 1 OCH₃] + HF. The whole face can rebuild to a lower form. Its own record lists a doubt.", "r²SCAN+rVV10": 0.09, "HSE06-D3(BJ)": 0.02, "rev-vdW-DF2": 0.15, "RPBE": 0.7, "ωB97M-V": 0.05}, {"member": "acac", "note": "[surface] + Hacac → [Al with 1 acac] + HF. With 1 acac, the Al atom has moved 2.8 Å from its site. acac is acetylacetonate. The whole face can rebuild to a lower form. Its own record lists a doubt.", "r²SCAN+rVV10": -0.96, "HSE06-D3(BJ)": -0.98, "rev-vdW-DF2": -0.97, "RPBE": -0.52, "ωB97M-V": -1.16}, {"member": "hfac", "note": "[surface] + Hhfac → [Al with 1 hfac] + HF. With 1 hfac, the Al atom has moved 2.9 Å from its site. hfac is hexafluoroacetylacetonate. The whole face can rebuild to a lower form. Its own record lists a doubt.", "r²SCAN+rVV10": -0.71, "HSE06-D3(BJ)": -0.63, "rev-vdW-DF2": -0.68, "RPBE": -0.15, "ωB97M-V": -0.86}], "agreement": {"margin": 0.03, "all methods but RPBE": {"on_each_member's_sign": {"agree": 11, "disagree": 0, "too_close_to_tell": 1}, "on_each_pair's_order": {"agree": 59, "disagree": 2, "too_close_to_tell": 5}}, "all methods": {"on_each_member's_sign": {"agree": 10, "disagree": 0, "too_close_to_tell": 2}, "on_each_pair's_order": {"agree": 54, "disagree": 7, "too_close_to_tell": 5}}, "HSE06-D3(BJ) against r²SCAN+rVV10": {"on_each_member's_sign": {"agree": 11, "disagree": 0, "too_close_to_tell": 1}, "on_each_pair's_order": {"agree": 61, "disagree": 0, "too_close_to_tell": 5}, "mean_difference": -0.085, "mean_absolute_difference_as_percent_of_the_mean_size": 12.9, "mean_absolute_difference_in_changes_between_members_as_percent_of_their_mean_size": 9.4}, "rev-vdW-DF2 against r²SCAN+rVV10": {"on_each_member's_sign": {"agree": 12, "disagree": 0}, "on_each_pair's_order": {"agree": 60, "disagree": 1, "too_close_to_tell": 5}, "mean_difference": -0.0733, "mean_absolute_difference_as_percent_of_the_mean_size": 11.4, "mean_absolute_difference_in_changes_between_members_as_percent_of_their_mean_size": 11.9}, "ωB97M-V against r²SCAN+rVV10": {"on_each_member's_sign": {"agree": 12, "disagree": 0}, "on_each_pair's_order": {"agree": 62, "disagree": 1, "too_close_to_tell": 3}, "mean_difference": -0.125, "mean_absolute_difference_as_percent_of_the_mean_size": 15.3, "mean_absolute_difference_in_changes_between_members_as_percent_of_their_mean_size": 7.0}, "RPBE against r²SCAN+rVV10": {"on_each_member's_sign": {"agree": 11, "disagree": 0, "too_close_to_tell": 1}, "on_each_pair's_order": {"agree": 58, "disagree": 5, "too_close_to_tell": 3}, "mean_difference": 0.126, "mean_absolute_difference_as_percent_of_the_mean_size": 36.1, "mean_absolute_difference_in_changes_between_members_as_percent_of_their_mean_size": 35.5}}}, {"quantity": "the energy for the atom to leave with its ligands, in eV", "methods_and_checks": ["A model of a step in thermal atomic layer etching. Materials and reagents are varied systematically, so this pair needn't be a known or workable etch. Each value is the energy of its equation's right side less the left, so a large positive one is a very unfavourable step. What isn't in square brackets is a gas. Each gas is the one written molecule, though some would condense or form dimers, as those of Al and Ga do strongly. Plane-wave PAW DFT, with no zero-point terms. Learned potentials proposed the structures, r²SCAN+rVV10 converged them, and any other method is a single point on those. RPBE has no dispersion term, so can put a state that dispersion binds, as it does a large adsorbed molecule, far too high. This sort missed our check against the temperatures at which chlorosilanes and TiCl₄ begin to etch fluoride powders, which tests only an order. Over 17 cases, the energy of an atom's whole removal from one flat face in r²SCAN+rVV10 put 28 of 38 like pairs (74%) in the measured order, where the mark was 75% and chance gives 50%. Those cases rest on seven slabs, and no other ligand or sort of surface was tested. With two or more ligands on the atom, one search alone can miss a far lower form. "], "members": [{"member": "Br", "note": "[Al with 1 Br] → [vacancy] + AlF₂Br. The whole face can rebuild to a lower form. Its own record lists a doubt.", "r²SCAN+rVV10": 3.29, "HSE06-D3(BJ)": 3.26, "rev-vdW-DF2": 2.74, "RPBE": 1.62, "ωB97M-V": 3.16}, {"member": "CH₃", "note": "[Al with 1 CH₃] → [vacancy] + AlF₂(CH₃). With 1 CH₃, the Al atom has moved 2.9 Å from its site. The whole face can rebuild to a lower form. Its own record lists a doubt.", "r²SCAN+rVV10": 3.27, "HSE06-D3(BJ)": 3.14, "rev-vdW-DF2": 2.88, "RPBE": 2.01, "ωB97M-V": 3.22}, {"member": "Cl", "note": "[Al with 1 Cl] → [vacancy] + AlF₂Cl. The whole face can rebuild to a lower form. Its own record lists a doubt.", "r²SCAN+rVV10": 3.3, "HSE06-D3(BJ)": 3.24, "rev-vdW-DF2": 2.75, "RPBE": 1.66, "ωB97M-V": 3.16}, {"member": "C₂H₅", "note": "[Al with 1 C₂H₅] → [vacancy] + AlF₂(C₂H₅). With 1 C₂H₅, the Al atom has moved 2.9 Å from its site. The whole face can rebuild to a lower form. Its own record lists a doubt.", "r²SCAN+rVV10": 3.34, "HSE06-D3(BJ)": 3.23, "rev-vdW-DF2": 2.95, "RPBE": 1.95, "ωB97M-V": 3.31}, {"member": "H", "note": "[Al with 1 H] → [vacancy] + AlHF₂. The whole face can rebuild to a lower form. Its own record lists a doubt.", "r²SCAN+rVV10": 3.13, "HSE06-D3(BJ)": 3.03, "rev-vdW-DF2": 2.59, "RPBE": 1.61, "ωB97M-V": 2.97}, {"member": "HCOO", "note": "[Al with 1 HCOO] → [vacancy] + AlF₂(HCOO). With 1 HCOO, the Al atom has moved 2.7 Å from its site. The whole face can rebuild to a lower form. Its own record lists a doubt.", "r²SCAN+rVV10": 3.56, "HSE06-D3(BJ)": 3.42, "rev-vdW-DF2": 3.1, "RPBE": 1.99, "ωB97M-V": 3.53}, {"member": "I", "note": "[Al with 1 I] → [vacancy] + AlF₂I. The whole face can rebuild to a lower form. Its own record lists a doubt.", "r²SCAN+rVV10": 3.27, "HSE06-D3(BJ)": 3.28, "rev-vdW-DF2": 2.73, "RPBE": 1.57, "ωB97M-V": 3.16}, {"member": "Me₂amd", "note": "[Al with 1 Me₂amd] → [vacancy] + AlF₂(Me₂amd). With 1 Me₂amd, the Al atom has moved 2.7 Å from its site. The whole face can rebuild to a lower form. Its own record lists a doubt.", "r²SCAN+rVV10": 3.41, "HSE06-D3(BJ)": 3.27, "rev-vdW-DF2": 2.98, "RPBE": 1.51, "ωB97M-V": 3.43}, {"member": "NMe₂", "note": "[Al with 1 NMe₂] → [vacancy] + AlF₂(NMe₂). With 1 NMe₂, the Al atom has moved 3.0 Å from its site. The whole face can rebuild to a lower form. Its own record lists a doubt.", "r²SCAN+rVV10": 3.63, "HSE06-D3(BJ)": 3.55, "rev-vdW-DF2": 3.26, "RPBE": 2.08, "ωB97M-V": 3.64}, {"member": "OCH₃", "note": "[Al with 1 OCH₃] → [vacancy] + AlF₂(OCH₃). The whole face can rebuild to a lower form. Its own record lists a doubt.", "r²SCAN+rVV10": 3.72, "HSE06-D3(BJ)": 3.65, "rev-vdW-DF2": 3.07, "RPBE": 1.56, "ωB97M-V": 3.57}, {"member": "acac", "note": "[Al with 1 acac] → [vacancy] + AlF₂(acac). With 1 acac, the Al atom has moved 2.8 Å from its site. The whole face can rebuild to a lower form. Its own record lists a doubt.", "r²SCAN+rVV10": 3.09, "HSE06-D3(BJ)": 3.0, "rev-vdW-DF2": 2.7, "RPBE": 1.39, "ωB97M-V": 3.1}, {"member": "hfac", "note": "[Al with 1 hfac] → [vacancy] + AlF₂(hfac). With 1 hfac, the Al atom has moved 2.9 Å from its site. The whole face can rebuild to a lower form. Its own record lists a doubt.", "r²SCAN+rVV10": 3.08, "HSE06-D3(BJ)": 2.91, "rev-vdW-DF2": 2.64, "RPBE": 1.25, "ωB97M-V": 3.09}], "agreement": {"margin": 0.03, "all methods but RPBE": {"on_each_member's_sign": {"agree": 12, "disagree": 0}, "on_each_pair's_order": {"agree": 47, "disagree": 7, "too_close_to_tell": 12}}, "all methods": {"on_each_member's_sign": {"agree": 12, "disagree": 0}, "on_each_pair's_order": {"agree": 35, "disagree": 22, "too_close_to_tell": 9}}, "HSE06-D3(BJ) against r²SCAN+rVV10": {"on_each_member's_sign": {"agree": 12, "disagree": 0}, "on_each_pair's_order": {"agree": 52, "disagree": 1, "too_close_to_tell": 13}, "mean_difference": -0.0925, "mean_absolute_difference_as_percent_of_the_mean_size": 2.8, "mean_absolute_difference_in_changes_between_members_as_percent_of_their_mean_size": 24.8}, "rev-vdW-DF2 against r²SCAN+rVV10": {"on_each_member's_sign": {"agree": 12, "disagree": 0}, "on_each_pair's_order": {"agree": 53, "disagree": 3, "too_close_to_tell": 10}, "mean_difference": -0.475, "mean_absolute_difference_as_percent_of_the_mean_size": 14.2, "mean_absolute_difference_in_changes_between_members_as_percent_of_their_mean_size": 42.6}, "ωB97M-V against r²SCAN+rVV10": {"on_each_member's_sign": {"agree": 12, "disagree": 0}, "on_each_pair's_order": {"agree": 56, "disagree": 3, "too_close_to_tell": 7}, "mean_difference": -0.0625, "mean_absolute_difference_as_percent_of_the_mean_size": 2.1, "mean_absolute_difference_in_changes_between_members_as_percent_of_their_mean_size": 34.3}, "RPBE against r²SCAN+rVV10": {"on_each_member's_sign": {"agree": 12, "disagree": 0}, "on_each_pair's_order": {"agree": 41, "disagree": 15, "too_close_to_tell": 10}, "mean_difference": -1.66, "mean_absolute_difference_as_percent_of_the_mean_size": 49.6, "mean_absolute_difference_in_changes_between_members_as_percent_of_their_mean_size": 112.6}}}, {"quantity": "the energy of the whole removal from this site, in eV", "methods_and_checks": ["A model of a step in thermal atomic layer etching. Materials and reagents are varied systematically, so this pair needn't be a known or workable etch. Each value is the energy of its equation's right side less the left, so a large positive one is a very unfavourable step. What isn't in square brackets is a gas. Each gas is the one written molecule, though some would condense or form dimers, as those of Al and Ga do strongly. Plane-wave PAW DFT, with no zero-point terms. Learned potentials proposed the structures, r²SCAN+rVV10 converged them, and any other method is a single point on those. RPBE has no dispersion term, so can put a state that dispersion binds, as it does a large adsorbed molecule, far too high. This sort missed our check against the temperatures at which chlorosilanes and TiCl₄ begin to etch fluoride powders, which tests only an order. Over 17 cases, the energy of an atom's whole removal from one flat face in r²SCAN+rVV10 put 28 of 38 like pairs (74%) in the measured order, where the mark was 75% and chance gives 50%. Those cases rest on seven slabs, and no other ligand or sort of surface was tested. With two or more ligands on the atom, one search alone can miss a far lower form. "], "members": [{"member": "Br", "note": "[surface] + HBr → [vacancy] + AlF₂Br + HF. The whole face can rebuild to a lower form. Its own record lists a doubt.", "r²SCAN+rVV10": 3.54, "HSE06-D3(BJ)": 3.35, "rev-vdW-DF2": 3.01, "RPBE": 1.94, "ωB97M-V": 3.37}, {"member": "CH₃", "note": "[surface] + CH₄ → [vacancy] + AlF₂(CH₃) + HF. The whole face can rebuild to a lower form. Its own record lists a doubt.", "r²SCAN+rVV10": 5.09, "HSE06-D3(BJ)": 4.84, "rev-vdW-DF2": 4.43, "RPBE": 3.38, "ωB97M-V": 4.85}, {"member": "Cl", "note": "[surface] + HCl → [vacancy] + AlF₂Cl + HF. The whole face can rebuild to a lower form. Its own record lists a doubt.", "r²SCAN+rVV10": 3.54, "HSE06-D3(BJ)": 3.37, "rev-vdW-DF2": 3.0, "RPBE": 1.95, "ωB97M-V": 3.37}, {"member": "C₂H₅", "note": "[surface] + C₂H₆ → [vacancy] + AlF₂(C₂H₅) + HF. The whole face can rebuild to a lower form. Its own record lists a doubt.", "r²SCAN+rVV10": 5.19, "HSE06-D3(BJ)": 4.94, "rev-vdW-DF2": 4.52, "RPBE": 3.5, "ωB97M-V": 4.95}, {"member": "H", "note": "[surface] + H₂ → [vacancy] + AlHF₂ + HF. The whole face can rebuild to a lower form. Its own record lists a doubt.", "r²SCAN+rVV10": 4.95, "HSE06-D3(BJ)": 4.66, "rev-vdW-DF2": 4.28, "RPBE": 3.18, "ωB97M-V": 4.67}, {"member": "HCOO", "note": "[surface] + HCOOH → [vacancy] + AlF₂(HCOO) + HF. The whole face can rebuild to a lower form. Its own record lists a doubt.", "r²SCAN+rVV10": 2.97, "HSE06-D3(BJ)": 2.87, "rev-vdW-DF2": 2.5, "RPBE": 1.58, "ωB97M-V": 2.82}, {"member": "I", "note": "[surface] + HI → [vacancy] + AlF₂I + HF. The whole face can rebuild to a lower form. Its own record lists a doubt.", "r²SCAN+rVV10": 3.64, "HSE06-D3(BJ)": 3.43, "rev-vdW-DF2": 3.11, "RPBE": 2.03, "ωB97M-V": 3.48}, {"member": "Me₂amd", "note": "[surface] + H(Me₂amd) → [vacancy] + AlF₂(Me₂amd) + HF. The whole face can rebuild to a lower form. Its own record lists a doubt.", "r²SCAN+rVV10": 2.91, "HSE06-D3(BJ)": 2.73, "rev-vdW-DF2": 2.4, "RPBE": 1.5, "ωB97M-V": 2.76}, {"member": "NMe₂", "note": "[surface] + HNMe₂ → [vacancy] + AlF₂(NMe₂) + HF. The whole face can rebuild to a lower form. Its own record lists a doubt.", "r²SCAN+rVV10": 4.21, "HSE06-D3(BJ)": 4.04, "rev-vdW-DF2": 3.6, "RPBE": 2.67, "ωB97M-V": 4.02}, {"member": "OCH₃", "note": "[surface] + CH₃OH → [vacancy] + AlF₂(OCH₃) + HF. The whole face can rebuild to a lower form. Its own record lists a doubt.", "r²SCAN+rVV10": 3.81, "HSE06-D3(BJ)": 3.67, "rev-vdW-DF2": 3.22, "RPBE": 2.27, "ωB97M-V": 3.62}, {"member": "acac", "note": "[surface] + Hacac → [vacancy] + AlF₂(acac) + HF. The whole face can rebuild to a lower form. Its own record lists a doubt.", "r²SCAN+rVV10": 2.13, "HSE06-D3(BJ)": 2.02, "rev-vdW-DF2": 1.72, "RPBE": 0.87, "ωB97M-V": 1.94}, {"member": "hfac", "note": "[surface] + Hhfac → [vacancy] + AlF₂(hfac) + HF. The whole face can rebuild to a lower form. Its own record lists a doubt.", "r²SCAN+rVV10": 2.37, "HSE06-D3(BJ)": 2.28, "rev-vdW-DF2": 1.96, "RPBE": 1.1, "ωB97M-V": 2.23}], "agreement": {"margin": 0.03, "all methods but RPBE": {"on_each_member's_sign": {"agree": 12, "disagree": 0}, "on_each_pair's_order": {"agree": 65, "disagree": 0, "too_close_to_tell": 1}}, "all methods": {"on_each_member's_sign": {"agree": 12, "disagree": 0}, "on_each_pair's_order": {"agree": 65, "disagree": 0, "too_close_to_tell": 1}}, "HSE06-D3(BJ) against r²SCAN+rVV10": {"on_each_member's_sign": {"agree": 12, "disagree": 0}, "on_each_pair's_order": {"agree": 65, "disagree": 0, "too_close_to_tell": 1}, "mean_difference": -0.179, "mean_absolute_difference_as_percent_of_the_mean_size": 4.8, "mean_absolute_difference_in_changes_between_members_as_percent_of_their_mean_size": 6.2}, "rev-vdW-DF2 against r²SCAN+rVV10": {"on_each_member's_sign": {"agree": 12, "disagree": 0}, "on_each_pair's_order": {"agree": 65, "disagree": 0, "too_close_to_tell": 1}, "mean_difference": -0.55, "mean_absolute_difference_as_percent_of_the_mean_size": 14.9, "mean_absolute_difference_in_changes_between_members_as_percent_of_their_mean_size": 9.1}, "ωB97M-V against r²SCAN+rVV10": {"on_each_member's_sign": {"agree": 12, "disagree": 0}, "on_each_pair's_order": {"agree": 65, "disagree": 0, "too_close_to_tell": 1}, "mean_difference": -0.189, "mean_absolute_difference_as_percent_of_the_mean_size": 5.1, "mean_absolute_difference_in_changes_between_members_as_percent_of_their_mean_size": 4.0}, "RPBE against r²SCAN+rVV10": {"on_each_member's_sign": {"agree": 12, "disagree": 0}, "on_each_pair's_order": {"agree": 65, "disagree": 0, "too_close_to_tell": 1}, "mean_difference": -1.53, "mean_absolute_difference_as_percent_of_the_mean_size": 41.4, "mean_absolute_difference_in_changes_between_members_as_percent_of_their_mean_size": 16.2}}}]}